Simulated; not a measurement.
{"formula": "RbIn5S8", "space_group": "C2/m", "property": "point defect", "of": {"defect": "Sm on In's site", "site": ["In", "4i", 0.2111, 0, 0.8389]}, "method": {"name": "r²SCAN supercell at one k-point, searched from several starting structures in PBEsol, corrected for its size, and set against HSE06's band edges, with the 4f electrons of Sm held in the core, as many as Sm³⁺ has", "program": "VASP 6.6.1, with our DFT code for the band edges and the permittivity, and pydefect 0.10.1 for the correction", "known_error": "This sort of defect wasn't checked systematically, but donors' levels deeper than 0.1 eV were 0.4 eV from measured ones on average, and anion vacancies' 0.6 eV; any level at which the 4f shell of Sm gains or loses an electron is missing, and so is any charge that needs one; formation energies were 0.5 eV off for Schottky and Frenkel pairs, nearly all in halides, and a like calculation of neutral oxygen vacancies was 0.8 eV off."}, "notes": ["The competing phases have Sm only as trivalent, so a real phase with another valence could raise the defect's least cost.", "The 4f electrons of Sm are held in the core, so any band edge, level or trapping that they would bring is left out.", "An electron that might trap itself beside it wasn't sought. This Sm has no valence electron left to give once the defect's charge is 0, so at +2 the further holes are on the host's atoms. Only the nearest neighbours are listed, so longer bonds may be left out.", "The remaining notes are on the crystal's structure and ground state.", "The gap in r²SCAN is typically 20 to 30% too narrow, by our tests."], "caution": "Some of these results are doubtful; see the notes after them.", "structure": {"cell": {"a": 19.122, "b": 3.883, "c": 9.346, "beta": 103.11}, "sites": [["Rb", "2a", 0, 0, 0], ["In", "2d", 0, 0.5, 0.5], ["In", "4i", 0.1484, 0, 0.4224], ["In", "4i", 0.2111, 0, 0.8389], ["S", "4i", 0.0837, 0, 0.6313], ["S", "4i", 0.2634, 0, 0.3469], ["S", "4i", 0.3345, 0, 0.0209], ["S", "4i", 0.4264, 0, 0.705]], "relaxed_in": "r²SCAN", "starting_structure": "a calculated one from the Materials Project"}, "values": {"host_band_gap_eV": 2.33, "stable_charges": [0], "further_charges_may_be_stable": true, "transition_levels": [], "formation_energy_with_fermi_level_at_valence_band_top_eV": {"0": 0.49}, "formation_energy_with_fermi_level_in_mid_gap_eV": 0.49, "growth_for_these_energies": {"favours_the_defect": "most", "chemical_potentials_from_elements_at_0_K_eV": {"Sm": -4.63, "In": -0.49}, "in_equilibrium_with": ["solid RbIn₃S₅ from the Materials Project", "solid Sm₃InS₆ from the Materials Project"]}}, "ground_state": {"method": "r²SCAN", "program": "our DFT code", "energy_above_hull_meV_per_atom": 0, "magnetic_order": "none"}, "notes_on_the_results": {"notes": ["Charges from +2 to −2 were calculated, in a supercell of 56 atoms whose images lie 11.2 Å apart. There, at one mean-value k-point, away from Γ, VASP relaxed 18 defect structures with PBEsol, and then, with r²SCAN, the best at each charge that the defect held. A relaxation stops, often at its first step in the second functional, once it is predicted to gain under 4 meV more in the first or 8 meV in the second, and that gain is counted. One that runs out of steps may have up to 50 meV left. The size correction (after Kumagai and Oba) uses a static permittivity of 16 to 29 by axis. Of three sites it is on the one that is lowest at a charge of 0, by 0.14 and 0.36 eV in PBEsol. Its other charges were started only there, and on another site its levels may differ.", "Aligned by the mean electrostatic potential, HSE06's valence-band top lies 0.36 eV below r²SCAN's, and its conduction-band bottom 0.05 eV above r²SCAN's, whose gap is 1.93 eV with the supercell's settings. Unless it is said below, a deep level stays put while those edges move, so its depth changes by that edge's shift.", "At a charge of 0, it has 6 S at 2.72 to 2.86 Å, where In had 6 S at 2.58 to 2.75 Å. At a charge of +2, it has 6 S at 2.63 to 2.89 Å, where In had 6 S at 2.58 to 2.75 Å, and lies 0.5 Å off the site, and 2 S atoms have moved 0.7 to 0.8 Å off their sites, and two S have formed a bond of 2.18 Å. At a charge of +1 the defect has the localised hole. It is shared by two S, which close from 3.67 to 3.22 Å and hold 41% of its orbital each.", "The following capture's numbers are only for information, and aren't settled, since the energy of one of its two charges isn't. At a charge of +1 the defect can capture an electron from the conduction-band bottom, which frees 2.11 eV. The atoms then move, by 7.5 amu^½ Å in mass-weighted distance, and give 0.88 eV to phonons, so the emission peaks at 1.24 eV. Of that relaxation, 0.21 eV is the correction for the cell's size, mostly for the ions' polarisation beyond it. The motion and its forces are only those within the cell. By the forces that set off that motion, the phonons' mean energy is 24 meV, and so the Huang–Rhys factor is 37. That makes the band 0.34 eV wide at half its height in the cold, and 0.52 eV at 300 K. The two states' parabolas cross 0.44 eV up, which is the classical barrier to capture without light. Any error in HSE06's gap passes into these energies.", "A hole traps itself beside it by 0.22 eV, and in the perfect crystal by 0.22 eV, so the defect hardly binds it, and the energy and levels at a charge of +1 aren't counted. Whether a charge more positive than 0 is stable isn't known, since that turns on an energy that this method can't give.", "These numbers aren't settled, and are only for information. With the Fermi level at the valence-band top, the formation energy came out at 0.15 eV at a charge of +2 and 0.27 eV at +1. A localised carrier's energy is from an orbital of the distorted cell without it, and moves with its band edge from r²SCAN to HSE06. Counted from the valence-band top, the runs put the level (+2/+1) at 0.12 eV and the level (+1/0) at 0.22 eV."]}, "run_times": {"this_property": ["Our DFT code, r²SCAN single point (14 atoms, 24 k-points): 11 s on 4 vCPUs (Intel Xeon).", "Our DFT code, HSE06 single point with band energies (14 atoms, 36 k-points, bands at 3 k-points): 2.3 min on 16 vCPUs (Intel Xeon).", "Our DFT code, r²SCAN single point with band energies (14 atoms, 60 k-points, bands at 4 k-points): 16 s on 4 vCPUs (Intel Xeon).", "Our DFT code, r²SCAN DFPT Γ-point phonons, permittivity and Born charges with their ground state (14 atoms, 60 k-points, further k-points of its own for the field's response): 54 s on 16 vCPUs (AMD EPYC).", "Our DFT code, r²SCAN DFPT Γ-point phonons with their ground state (14 atoms, 192 k-points): 65 s on 16 vCPUs (AMD EPYC).", "pydefect, finite-size charge corrections, 20 runs: 2 to 4 s each on 4 vCPUs, summing to 48 s.", "Its runs, timed or not, include those on the perfect crystal, and any on an element, but not those behind its hull of competing phases."]}}